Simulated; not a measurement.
{"film": "amorphous In–Ga–Zn oxide (In:Ga:Zn = 2:1:1)", "defect": "one or two trapped holes", "series": "Trapped holes in amorphous In–Ga–Zn oxide (In:Ga:Zn = 2:1:1), from site to site", "method": "Plane-wave PAW DFT in our DFT code, at the one k-point (¼, ¼, ¼) and at the film's own fixed lattice. r²SCAN found the structures, with the middle of a smooth cutoff at 330 eV in the searches and then at 540 eV. HSE06, DD-PBE0 and HISS are single points at those structures, at 510 eV. DD-PBE0 has 1/ε∞ = 0.267 of exact exchange, by the film's calculated ε∞, and HISS is a double range-separated hybrid. An even number of electrons was relaxed without spin, and then tested for a lower magnetic state in r²SCAN, but not in the hybrids. \"HSE06, relaxed\" is no single point, but has each structure converged again in HSE06. At each charge DFT relaxed starting structures about the site. Where a first round of those gave a form of the wanted sort, with an even number of electrons, a learned potential proposed more. The lowest form of that sort was taken, which needn't be the lowest in the cell. Where hops were searched, it then settled, step by step, into any lower minimum that it reaches with its charge kept, either over less than 0.2 eV or, if that minimum is no hop away, by a way no higher than its lowest hop. The film wasn't annealed about it. No atom comes or goes, and charge 0 is the perfect film. At +2 two O are bonded, as a peroxide. The first starts lay within about 3.5 Å of the chosen O, and were followed wherever they relaxed to. At +1 one hole is trapped, within 4.2 Å of the chosen O, and may lie on other atoms. A single hole counts as trapped if two atoms have at least 0.45 of its spin in r²SCAN, by Hirshfeld's moments. r²SCAN tends to spread a hole, and to distort the film too little about it. It may find none where a hybrid would, and the hybrids' single points may bind one too weakly. That, or a missed form, would make the correlation energy U too low. So a hole was also relaxed in HSE06 directly, with the metals pushed back from one O near the defect, and the spin set there. It began from r²SCAN's lowest minimum, or from the form with no hole, and r²SCAN's starts may include its result. In \"HSE06, relaxed\", levels and comparisons between sites take the lower of the two forms, unless that hole went over 4.2 Å away. Where it's over 0.1 eV the lower, those comparisons leave out the other methods' values that involve this charge, as a film's means always do. They leave out those values in every method where HSE06's hole didn't stay at the defect, and r²SCAN's lies over 0.2 eV above one that spread or went elsewhere. A formation energy has the Fermi level at the same method's conduction edge and has Kumagai and Oba's correction for a charge's images. A level (q/q′) is the Fermi level at which those charges' lowest forms tie. Unless they say otherwise, levels are counted from the same method's conduction edge in the perfect cell, with its atoms at rest, so a positive one is in the band. The valence edge is that cell's highest filled level, and a level under it means that the holes would rather be in the band. Two charges' forms may lie at different places, and what is calculated from both then includes the energy of that move. The edges are from a 2×2×2 mesh through Γ. Electrons that spread over more than a quarter of the atoms are the band's, and give no value. Atoms' charges and spins, lengths and harmonic wavenumbers are r²SCAN's, the last with all but the defect's own atoms held. A free energy adds the ideal gases, those atoms' modes and an O₂'s spin states, less the chosen O's three modes for each O of the film that those atoms include or replace, and no other change in the film's vibrations or edges. To see whether the glass itself had relaxed, each of r²SCAN's forms was undone and relaxed, which can miss a gain. A form one hop away wasn't, and may include one. It's the end of a hop that was recorded, and others may end lower. In, Ga and Zn count as bonded to O, F or N within 2.65, 2.35 and 2.5 Å, and to Cl within 0.35 more. Two anions are bonded within 2.1 Å, or 2.3 with Cl. A metal's count of O leaves out an added O₂. Its bond to O is broken or made if it passes that length by 0.15 Å on both sides. Coordinates are in Å from the middle of the defect's anions, or from the O that has most of a lone hole, as are a form's distances to the chosen site and to other forms. The film's change leaves out any atom that is added or taken out, with its bonds.", "film's_making": "The film is modelled by 8 cubic, periodic and stoichiometric cells of 171 atoms, with no surface and no hydrogen of their own. A learned potential cooled each from a melt, at 10 K/ps from 1,900 to 700 K, at no pressure. r²SCAN relaxed the cells to zero pressure, though a cube keeps a shear stress of about 1 GPa, and aged them: it put a vacancy (neutral, and +2) or a proton at each O, or a hydride beside each metal atom, relaxed, undid that and relaxed again, and kept any form that was over 0.04 eV lower with no O–O or metal–metal bond. A wider search can still find lower ones. A sputtered or ALD film isn't made so, and its structure may differ.", "known_errors": "At 30 sites of ten such defects in three compositions, r²SCAN's search was repeated with up to twice the starts and other random shakes. Of their 55 forms, 51 kept their energy within 0.05 eV. The other four differed by 0.3 to 0.5 eV (20 to 35% of r²SCAN's mean gap), two each way, so a search can miss a lower form. In cells four times as large, relaxed again in r²SCAN at the lower cutoff and with no new search, 55 formation energies moved by 0.13 eV, and 39 levels by 0.12 (root mean squares; both about 9% of that gap). Those of charged added O, of two holes and of two trapped electrons moved by up to 0.5. One lone hole spread further there. At the same structures, 16 r²SCAN levels differed in VASP by 0.04 eV, and 47 formation energies by 0.08 (root mean squares; 3 and 6% of that gap). From each method's conduction edge, 27 two-electron levels of added O, and of N, F or Cl in an O's place, lay on average 0.60 eV higher in r²SCAN than in the RPA with G₀W₀'s edge, and 0.42 higher in HSE06 (20 and 14% of G₀W₀'s gap). DD-PBE0's and HISS's differed from the RPA's by 2 and 4% of it (root mean squares).", "lab_check": "No energy or level of this defect in an amorphous film was compared with a measurement, so those and their trends with composition are unchecked. We found no sound measured energy of a peroxide of In, Ga or Zn. In crystals, the enthalpies of making Li₂O₂, SrO₂ and BaO₂ from their metals' oxides and O₂ were compared with measured ones, at 298 K and with r²SCAN's harmonic modes. HSE06's were too high by 0.29 eV for each added O (a root mean square; 49% of their size), which misses our bar of 0.2 eV, DD-PBE0's by 49%, HISS's by 41% and r²SCAN's by 27%. HSE06's changes between metals were off by 17% of the measured changes, within our bar of 50%. In crystalline β-Ga₂O₃ a spin resonance is put down to a hole that traps itself on one O, though that is disputed. r²SCAN's search found none there, which is a miss. HSE06's direct relaxation was added after that, and so doesn't count, but traps one, with its level 0.14 eV (3% of the gap) over the valence edge. HSE06's gap of amorphous InGaZnO₄ is 21% under measured ones, and DD-PBE0's and HISS's are 8 to 9% over.", "cell": {"atoms": "In36 Ga18 Zn18 O99", "side_Å": 13.0, "film's_density_g/cm³": 6.1}, "site": "cell 4, site 138, an O that was chosen for having the largest share of its cell's highest filled level in r²SCAN, though its defect then led to a lower form of the cell", "that_O_in_the_perfect_film": {"its_metals_(and_how_many_O_each_has)": "Zn at 1.98 Å (5 O), In at 2.15 Å (5 O), In at 2.17 Å (6 O), In at 2.32 Å (5 O)", "Bader_charge_e": -1.26, "electron's_potential_energy_over_the_mean_at_O_eV": 0.07, "atoms_within_3.5_Å_of_it_xyz": "O 0.00 0.00 0.00; Zn 1.29 -0.41 1.45; In -1.54 1.48 0.24; In -1.05 -1.87 -0.28; In 1.76 -0.37 -1.45; O 0.84 -2.33 0.95; O -2.56 -0.09 -0.82; O 0.20 -0.04 -2.78; O 1.64 2.34 -0.54; O 2.90 -0.13 0.33; O 0.52 0.29 3.10; O -1.94 0.98 2.33; O -2.23 -1.93 1.45; In -1.17 -1.05 3.04"}, "cell's_gap_eV": {"r²SCAN": 1.08, "HSE06": 2.12, "DD-PBE0": 2.97, "HISS": 3.03, "HSE06, relaxed": 2.22}, "calculated_static_permittivity_in_the_correction": 13.8, "charges": [{"charge": "+2", "starting_structures": "44, of which 3 shared their charge with a band, or had no bond to hold it", "it_is": "a peroxide ion", "bonds": ["O–O at 1.479 Å"], "its_anions": [{"atom": "O", "its_metals_(and_how_many_O_each_has)": "Zn at 2.10 Å (5 O), In at 2.12 Å (5 O), In at 2.54 Å (6 O)", "Bader_charge_e": -0.71}, {"atom": "O", "its_metals_(and_how_many_O_each_has)": "Zn at 2.19 Å (5 O), In at 2.19 Å (5 O)", "Bader_charge_e": -0.68}], "from_the_chosen_site_Å": 1.99, "film's_change": {"furthest_move": "O by 1.30 Å", "move_over_0.5_Å": "3 O", "bonds_broken": "1 In–O, 2 Ga–O and 2 Zn–O", "bonds_made": "2 In–O"}, "atoms_within_3.5_Å_xyz": "O 0.50 0.54 -0.04; O -0.50 -0.54 0.04; Zn 2.24 -0.09 0.95; Zn 0.27 -1.95 1.54; In -0.06 2.56 0.32; In -2.60 -0.03 0.46; O 1.94 -1.87 0.46; O -1.54 1.72 1.66; In 0.92 -2.40 -1.32; In 2.26 0.95 -1.84; O 0.44 1.18 -2.85; O -0.70 -1.97 -2.51; O 2.19 1.32 2.26; O 2.11 -1.10 -2.46; O -0.42 -3.41 0.41; Ga -0.35 -0.38 -3.42; O -0.49 -1.37 3.18", "its_own_atoms'_wavenumbers_cm⁻¹": [872, 506, 375, 285, 268, 219], "formation_energy_eV": {"r²SCAN": 2.04, "HSE06": 2.23, "DD-PBE0": 2.96, "HISS": 2.92, "HSE06, relaxed": 2.28}, "of_which_the_images'_correction_in_r²SCAN_eV": 0.43}, {"charge": "+1", "starting_structures": "11, of which 10 trapped their charge on other atoms", "atoms_with_at_least_0.1_of_the_hole's_spin": [{"atom": "O", "its_metals_(and_how_many_O_each_has)": "Zn at 2.01 Å (5 O), In at 2.09 Å (5 O), In at 2.44 Å (6 O)", "Bader_charge_e": -0.94, "spin": 0.55}, {"atom": "O", "its_metals_(and_how_many_O_each_has)": "Zn at 1.96 Å (4 O), In at 2.04 Å (5 O), In at 2.22 Å (6 O)", "Bader_charge_e": -1.05, "spin": 0.34, "from_the_first_Å": 2.17}], "from_the_chosen_site_Å": 0.83, "film's_change": {"furthest_move": "O by 0.84 Å", "move_over_0.5_Å": "2 O", "bonds_broken": "1 In–O, 2 Ga–O and 1 Zn–O", "bonds_made": "1 In–O"}, "atoms_within_3.5_Å_xyz": "O 0.00 0.00 0.00; Zn 0.95 -1.00 1.47; In -1.88 0.85 0.33; O 1.40 1.62 -0.36; In 1.53 -1.33 -1.36; O 0.25 -2.62 0.52; O 2.64 -0.92 0.39; O -0.01 -1.03 -2.70; O -2.71 -0.90 -0.68; Zn 2.84 0.91 0.77; O -0.81 2.62 1.54; O 0.21 -0.45 3.16; In -1.65 -2.77 -0.29; O -2.22 0.24 2.39", "formation_energy_eV": {"r²SCAN": 1.48, "HSE06": 1.73, "DD-PBE0": 2.09, "HISS": 2.07, "HSE06, relaxed": 1.75}, "of_which_the_images'_correction_in_r²SCAN_eV": 0.11, "the_hole_as_it_relaxed_in_HSE06_directly,_with_that_method's_lengths_and_spins": {"atoms_with_at_least_0.1_of_the_hole's_spin": [{"atom": "O", "its_metals_(and_how_many_O_each_has)": "Zn at 1.93 Å (5 O), In at 2.20 Å (5 O), In at 2.21 Å (6 O), In at 2.47 Å (5 O)", "spin": 0.29}, {"atom": "O", "its_metals_(and_how_many_O_each_has)": "Ga at 1.96 Å (5 O), Zn at 1.99 Å (5 O), Zn at 2.01 Å (4 O), In at 2.08 Å (5 O)", "spin": 0.16, "from_the_first_Å": 3.9}, {"atom": "O", "its_metals_(and_how_many_O_each_has)": "Zn at 1.91 Å (5 O), Zn at 2.10 Å (4 O), In at 2.16 Å (5 O), In at 2.25 Å (6 O)", "spin": 0.16, "from_the_first_Å": 2.97}, {"atom": "Zn", "spin": 0.13, "from_the_first_Å": 1.93}], "from_the_chosen_site_Å": 0.09, "from_the_other_charges'_forms_Å": {"+2": 2.0}, "film's_change": {"furthest_move": "O by 0.24 Å"}, "formation_energy_eV": {"HSE06, relaxed": 2.06}}}], "between_the_charges'_forms_in_r²SCAN_Å": {"+2 and +1": 1.2}, "levels_from_the_conduction_edge_eV": {"(+2/0)": {"r²SCAN": -1.02, "HSE06": -1.12, "DD-PBE0": -1.48, "HISS": -1.46, "HSE06, relaxed": -1.14}, "(+2/+1)": {"r²SCAN": -0.56, "HSE06": -0.51, "DD-PBE0": -0.87, "HISS": -0.86, "HSE06, relaxed": -0.53}, "(+1/0)": {"r²SCAN": -1.48, "HSE06": -1.73, "DD-PBE0": -2.09, "HISS": -2.07, "HSE06, relaxed": -1.75}}, "those_levels_over_the_valence_edge_eV": {"(+2/0)": {"r²SCAN": 0.06, "HSE06": 1.0, "DD-PBE0": 1.49, "HISS": 1.57, "HSE06, relaxed": 1.08}, "(+2/+1)": {"r²SCAN": 0.52, "HSE06": 1.61, "DD-PBE0": 2.1, "HISS": 2.18, "HSE06, relaxed": 1.69}, "(+1/0)": {"r²SCAN": -0.4, "HSE06": 0.39, "DD-PBE0": 0.88, "HISS": 0.97, "HSE06, relaxed": 0.47}}, "correlation_energy_U,_the_second_electron's_level_less_the_first's_eV": {"r²SCAN": -0.93, "HSE06": -1.22, "DD-PBE0": -1.22, "HISS": -1.21, "HSE06, relaxed": -1.22}, "notes": ["Adding this defect and undoing it lowered the cell by 1.08 eV in r²SCAN, so the search began again from the lower cell, in which the chosen O may have moved, and all values are counted from that.", "At charge +1, r²SCAN's search also reached a form that is 0.28 eV lower, but isn't counted, as it traps its charge on other atoms.", "In r²SCAN the level (+1/0) is under the valence edge, so that charge's holes would rather be in the band."], "note_on_the_runs": "A run of rough relaxations has up to four, with the time of all and the steps of the longest.", "run_times": ["rough r²SCAN relaxations of a search, in our DFT code, 64 runs (171 atoms): 64 to 2,365 s each on 4 vCPUs (AMD EPYC, Intel Xeon).", "relaxations with a learned potential, and not DFT, 3 runs (171 atoms): 6 to 7 s each on one shared H100.", "r²SCAN relaxation and single point, in our DFT code, 5 runs (171 atoms): 250 to 723 s each on 8 vCPUs (AMD EPYC, Intel Xeon).", "single points in HSE06, DD-PBE0, HISS, with the search for lower states, in our DFT code, 3 runs (171 atoms): 49 to 112 s each on one H100.", "HSE06 relaxation and single point, in our DFT code, 4 runs (171 atoms): 23 to 80 s each on one H100.", "r²SCAN force constants by finite differences, in our DFT code, 2 runs (171 atoms): 744 to 1,191 s each on 8 vCPUs (Intel Xeon).", "r²SCAN relaxation and single point, in our DFT code (171 atoms): 14 s on one H200.", "rough r²SCAN relaxations of a search, in our DFT code (171 atoms): 51 s on 8 vCPUs (AMD EPYC).", "single points in r²SCAN, HSE06, DD-PBE0, HISS, with the search for lower states, in our DFT code (171 atoms): 146 s on one H100.", "single points in HSE06, with the search for lower states, in our DFT code (171 atoms): 55 s on one H100."]}